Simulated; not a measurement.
{"formula": "VCuZn", "space_group": "I4mm", "property": "magnetic moments under pressure", "method": {"name": "r²SCAN, from cells of slightly less and more volume with the shape and atoms relaxed, at 0 K", "program": "dft", "known_error": "In our tests of r²SCAN on three strongly magnetic metals, the net moment's fall with pressure was within 12% of the measured one in two of them, but three times too small in YFe₂, and in 29 crystals whose d ln m/d ln V was 1 or more, another meta-GGA found no magnetic order in half, and typically differed by a factor of two in the rest."}, "notes": ["r²SCAN can give V, Cr or Mn moments that are too large, or that the real metal lacks, and may then make it far too soft. In one test, on ten metals in which a third or more of the atoms were of those elements and had at least 1 μB, three bulk moduli were 24 to 43% below the measured ones, and the rest within 18%.", "The remaining notes are on the crystal's structure and ground state.", "r²SCAN's large moments on V made several metals' volumes over 5% too large in our tests."], "caution": "The crystal's structure or ground state is in some doubt; see the notes after the results.", "values": {"log_moment_slope_with_log_volume": 2.15, "hydrostatic_bulk_modulus_GPa": 127}, "structure": {"cell": {"a": 2.672, "c": 10.988}, "sites": [["V", "2a", 0, 0, 0], ["Cu", "2a", 0, 0, 0.3326], ["Zn", "2a", 0, 0, 0.6767]], "relaxed_in": "r²SCAN", "starting_structure": "a calculated one from the Alexandria database"}, "ground_state": {"method": "r²SCAN", "program": "dft", "energy_above_hull_meV_per_atom": 21, "magnetic_order": "antiferromagnetic"}, "notes_on_the_results": {"notes": ["With 2% less and more volume (steps of 0.02 in ln V), and the shape and atoms relaxed, in the same magnetic order, the pressure changes by +2.66 and −2.42 GPa, which is a bulk modulus of 127 GPa. Each 1% of volume changes a by 0.40% and c by 0.21%.", "The integral of the spin density's size, which is 0.66 μB per atom, changes by −4.46% when squeezed and by +4.16% when stretched, so d ln m/d ln V is 2.15.", "The remaining notes are on the crystal's structure and ground state.", "Only some starts reach its moments, and DFT often gives such a metal moments that the real one lacks, so this one's may not be real.", "In its magnetic order, a distortion strains the crystal by up to 0.3%, which is averaged out in the structure that is given."]}, "run_times": {"this_property": ["r²SCAN relaxation in a fixed cell, 8 runs (6 atoms, 1,200 k-points, spin-polarised): from 8 s (1 step) to 29 s (3 steps) on 16 vCPUs, summing to 1.8 min."]}}